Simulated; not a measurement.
{"material": "amorphous Fe₅₃B₃₃Co₁₄", "nominal_atomic_percent": {"B": 33.0, "Co": 14.0, "Fe": 53.0}, "how_its_cells_were_made": "The learned potential PET-OMat-S 1.0 cooled 4 melts of about 100 atoms (starting temperature 2600 to 2800 K) at 71 to 76 K/ps, with its pressure corrected to DFT's, to 45% of their starting temperature, and then to 300 K in a few ps. VASP, in r²SCAN at one k-point, with collinear spin from a ferromagnetic start, then relaxed each glass's atoms and volume at 0 K. So fast a quench leaves more disorder than a real glass has, and the composition may really crystallise or unmix.", "cell": "Number 1 of 4. One cell's values scatter about the glass's.", "atoms_in_the_cell": {"B": 32, "Co": 14, "Fe": 52}, "structure": {"method": "A learned potential's quench, relaxed in r²SCAN by VASP.", "cubic_cell_side_angstrom": 9.756, "positions_angstrom": {"B": [[6.53, 5.44, 4.2], [0.15, 1.15, 9.24], [5.97, 8.55, 0.04], [6.83, 8.54, 4.06], [2.91, 0.91, 4.34], [1.26, 6.22, 4.1], [1.28, 3.77, 9.5], [8.72, 8.18, 1.52], [5.89, 5.48, 9.68], [3.09, 9.27, 5.29], [6.36, 0.69, 6.17], [1.2, 5.84, 5.83], [1.76, 4.25, 6.37], [3.81, 7.84, 2.68], [2.57, 0.23, 0.91], [8.67, 6.08, 8.61], [1.09, 5.95, 1.41], [6.02, 3.2, 9.64], [5.66, 0.88, 2.2], [8.22, 3.49, 7.24], [5.96, 2.33, 5.4], [4.43, 2.51, 9.25], [0.28, 1.7, 5.8], [9.03, 6.39, 1.59], [7.7, 3.07, 0.58], [2.2, 7.26, 8.54], [1.15, 3.35, 3.56], [3.79, 2.02, 7.68], [5.0, 7.2, 6.9], [8.31, 3.26, 2.19], [8.22, 5.31, 4.66], [7.48, 0.55, 7.59]], "Co": [[9.64, 3.78, 5.22], [1.98, 2.44, 5.12], [6.71, 0.94, 4.01], [4.87, 5.74, 5.57], [6.17, 2.77, 1.94], [8.23, 2.03, 8.72], [5.39, 7.12, 3.63], [2.09, 1.83, 9.49], [0.07, 2.51, 1.02], [8.75, 9.21, 3.4], [3.97, 1.75, 1.36], [8.47, 7.86, 7.6], [7.45, 4.39, 8.8], [4.53, 9.58, 3.57]], "Fe": [[2.71, 3.65, 8.08], [0.98, 7.85, 6.86], [0.45, 0.01, 1.32], [2.88, 6.07, 2.56], [8.03, 1.95, 6.05], [2.12, 0.88, 6.93], [0.65, 7.52, 2.7], [6.06, 8.86, 7.76], [9.42, 7.14, 4.99], [6.65, 4.26, 6.09], [9.67, 4.91, 2.97], [7.36, 3.41, 3.96], [2.97, 7.3, 4.71], [5.12, 6.74, 1.4], [0.89, 5.45, 8.07], [2.27, 9.13, 2.98], [2.52, 4.7, 4.46], [3.05, 5.94, 7.02], [4.45, 2.33, 3.69], [4.41, 4.23, 0.96], [2.61, 5.56, 9.71], [6.59, 6.28, 7.8], [9.58, 0.39, 7.33], [1.99, 1.67, 2.61], [4.44, 9.14, 1.24], [0.27, 7.28, 9.71], [9.36, 4.76, 0.4], [6.7, 8.83, 2.0], [4.1, 3.5, 6.01], [4.02, 0.27, 8.84], [0.44, 2.96, 7.58], [2.02, 3.96, 1.75], [5.93, 2.24, 7.61], [7.96, 1.12, 1.71], [6.14, 0.98, 0.07], [1.45, 9.26, 8.86], [8.03, 9.21, 5.66], [4.83, 4.65, 3.36], [8.77, 5.42, 6.71], [4.89, 4.52, 8.18], [3.38, 8.42, 7.12], [4.5, 7.19, 8.93], [4.34, 1.05, 5.97], [5.3, 8.68, 5.5], [8.23, 9.31, 9.47], [2.51, 7.84, 0.85], [6.99, 6.94, 5.59], [9.38, 1.83, 3.67], [7.41, 6.97, 0.27], [7.84, 6.85, 3.16], [0.86, 9.61, 4.88], [7.05, 5.03, 1.78]]}}, "density": {"method": "The volume that VASP's r²SCAN gave after the learned potential's quench.", "known_error": "Against 31 measured amorphous metals it was 3% high on average, and its root-mean-square error in a change was 9%.", "g_per_cm3": 7.29}}